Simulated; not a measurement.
{"formula": "ZrTi5Pd6", "space_group": "Cmmm", "property": "orbital make-up of the electronic states", "method": {"name": "r²SCAN, with Löwdin's projections of the states", "program": "our DFT code", "known_error": "In our tests on 61 crystals, our DFT code and VASP agreed within 0.05 eV on a centre and 1 point on a share nine times in ten, but another choice of orbitals often changes a share by 10 to 60% of itself, and typically moves a centre by 0.1 eV, or by 0.3 for an early metal's d and 0.7 for a metal's p."}, "notes": ["Our DFT code projects the states on free atoms' orbitals, made orthogonal by Löwdin's method, and our own script averages over energy, so counts and shares are approximate.", "A shell's centre is the mean energy of the middle 80% of its filled states, over all its element's atoms, and its marks are the means around their 10% and 90% points. Its count includes its share of the bonds, so a formally empty shell has one too.", "Energies are from the Fermi level, and states are counted down to −12 eV, or −17 for Zr 4d and Ti 3d. A shell may have gaps between its marks, so its centre is a mean and needn't be a level. Weight in a distant band can pull a mark far out, and the centre too.", "Densities of states are of both spins, and are converged to about 5%, except beside narrow peaks and in dips. Those at the Fermi level are averaged over about 0.1 eV, so beside a steep edge they take in its tail.", "The rest of the states lies in shells that aren't named, such as most elements' outer s, or in no orbital, as between the atoms. Most metals' empty p shells aren't projected on, so their neighbours' counts and shares take in part of that weight.", "The remaining notes are on the crystal's structure and ground state.", "r²SCAN can give a metal moments that are too large, or that the real one lacks, and can choose the wrong order."], "values": {"filled_shells": {"Zr 4d": {"electrons_per_atom": 3.1, "centre_eV": -2.43, "lower_mark_eV": -5.0, "upper_mark_eV": -0.3}, "Ti 3d": {"electrons_per_atom": 2.8, "centre_eV": -1.76, "lower_mark_eV": -4.7, "upper_mark_eV": -0.2}, "Pd 4d": {"electrons_per_atom": 9.2, "centre_eV": -3.82, "lower_mark_eV": -5.0, "upper_mark_eV": -2.3}}, "states_at_the_fermi_level_per_eV_per_atom": 0.86, "mean_states_per_eV_per_atom_in_ranges_from_the_fermi_level": {"−1.5 to 0 eV": 0.8, "−0.3 to 0 eV": 0.88, "0 to 0.3 eV": 0.85, "0 to 1.5 eV": 1.05}, "shares_at_the_fermi_level_percent": {"Ti 3d": 62, "Pd 4d": 16, "Zr 4d": 9, "the rest": 13}, "states_at_the_fermi_level_per_eV_per_atom_of_its_element": {"Zr 4d": 0.89, "Ti 3d": 1.29, "Pd 4d": 0.28}}, "structure": {"cell": {"a": 4.063, "b": 12.171, "c": 7.732}, "sites": [["Zr", "2a", 0, 0, 0], ["Ti", "2d", 0, 0, 0.5], ["Ti", "4i", 0, 0.3245, 0], ["Ti", "4j", 0, 0.3339, 0.5], ["Pd", "4l", 0, 0.5, 0.256], ["Pd", "8n", 0, 0.1678, 0.2565]], "relaxed_in": "r²SCAN", "starting_structure": "a calculated one from the Alexandria database"}, "ground_state": {"method": "r²SCAN", "program": "our DFT code", "energy_above_hull_meV_per_atom": 57, "magnetic_order": "ferrimagnetic", "kind_of_order_is_decided_in_this_method": false}, "notes_on_the_results": {"notes": ["Within 1.5 eV of the Fermi level the density of states, per eV and atom and averaged over about 0.1 eV, is highest (1.25) at +1.10 eV. Within 1.5 eV of the Fermi level it is lowest (0.54) at the lower end of that range."]}, "run_times": {"this_property": ["Our DFT code, r²SCAN single point with density of states (12 atoms, 405 k-points, 2,601-point k-mesh for the density of states, spin-polarised): 2.1 min on 16 vCPUs (AMD EPYC)."]}}